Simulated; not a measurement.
{"material": "amorphous SiO₂/largely crystalline HfO₂ with an oxide layer of 75% Gd and 25% Li", "family": "dipole layers between amorphous silica and largely crystalline hafnia", "design": {"dopant": "Gd", "codopant": "Li", "share": 25}, "added_cations_1e14_per_cm2": {"Gd": 5.44, "Li": 1.81}, "method": "Learned potentials made this structure. NEP89 quenched the two films, and PET-MAD relaxed them, and then, with every mass set to 25 u, melted the middle of the stack at 5000 K, held it at 3200 K for 4.5 ps, cooled it to 1400 K in 9 ps and then to 100 K, and relaxed it. r²SCAN in VASP at 420 eV (PAW, Γ point, dipole correction) then relaxed it for up to 12 steps, towards 0.12 eV/Å. Atoms tagged 0 stayed where the potentials put them, and those tagged 2 moved as one body. A threshold shift is the vacuum step of a blank, which is the same stack with a layer of HfO₂, less this stack's. The learned potential is poor for open 4f shells, so it melted Y in place of Gd, and only the DFT relaxation tells the two apart. There Gd is trivalent, with its 4f electrons held in the core, so their levels are left out of the gap. Our DFT code has no PAW file of Eu, Gd or Yb with 4f in the core, so VASP calculated these cells. The undoped ones are our DFT code's.", "check_against_measurements": "This method missed its check: for six elements, differences between mean shifts were 0.32 V off, where 0.25 was allowed and predicting no change gives 0.44. That supports a large change's direction, and not its size. The other quantities are unchecked. Measured with Gd alone, in other stacks: about −0.35 V from a cap of unknown dose, though +0.11 V without the gate's silicon overlayer (Caraveo-Frescas et al., Applied Physics Letters, 2012). No measured shift was compared for Li.", "limits": "There is no silicon channel, gate metal or fixed charge, and the layer was put at the interface by hand. The potentials have no explicit long-range electrostatics. PET-MAD's energies favour large dipoles more than r²SCAN's do, so it probably exaggerates differences between layers. The slab's free faces can set its gap. The melt's height is fixed by an assumed volume for each oxide, which the added thickness mostly repeats.", "note": "This is one small glass. Its step scatters from glass to glass by 0.6 to 1.2 V, depending on the layer, so only the mean of many is a prediction. A state's shares are of its weight inside VASP's PAW spheres, and another division would give other shares.", "zero_of_the_shifts": "The blank only adds HfO₂ to HfO₂, which should shift nothing, yet its vacuum step lies 0.26 ± 0.05 V from that of the stack with no layer, for an unknown cause. So the zero of these shifts is unsure by about that much, and those from the blank were mostly more negative than the measured ones.", "threshold_shift_of_all_cells_V": {"mean": -0.629, "standard_error": 0.085, "cells": 126, "mean_from_the_stack_with_no_layer": -0.366}, "r2SCAN": {"vacuum_step_hafnia_less_silica_eV": -0.3, "slab_gap_eV": 4.114, "highest_filled_state_shares": {"O": 0.93, "Si": 0.0, "Hf": 0.05, "Li": 0.0, "Gd": 0.02}, "lowest_empty_state_shares": {"O": 0.39, "Si": 0.17, "Hf": 0.02, "Li": 0.01, "Gd": 0.4}, "threshold_shift_V": -0.99, "largest_force_left_eV_per_angstrom": 0.116, "dopants": {"Gd": {"effective_coordination_number": 4.3, "oxygen_bond_angstrom": 2.234, "share_of_its_oxygens_on_Si": 0.57, "share_of_its_oxygens_on_Hf": 0.48}, "Li": {"effective_coordination_number": 2.89, "oxygen_bond_angstrom": 1.98, "share_of_its_oxygens_on_Si": 0.5, "share_of_its_oxygens_on_Hf": 0.5}}, "Si_O_Si_bridges": 42, "oxygens_on_one_Si": 12, "O_O_bonds": 0}, "structure_from_the_learned_potentials": {"cell_angstrom": [10.5, 10.5, 28.0], "elements": "O O O Si O Si Si Si Si O O O Si O O Si O O Si O Si O O Si O Si O Si O Si O O O O O Si O O Si O Si O O O O O O Si O O O O O O O Si O Si Si Si Si O Si O O O O O Si O O O O Hf O Hf Hf O O O O O O O O O Hf Hf O O O Hf O Hf O O O O Hf O Hf O O O Hf O Hf Hf O O O O Hf Hf Hf O Hf Hf O Hf O O O Hf Hf Hf O O O Hf O Hf O O O O O O O O Hf O O O Li Gd O Gd O O O O Li O O Gd O Gd O Gd Gd O", "tags": "101001111001011111000011000010001111110101010010000100011110101101010100221221221222211121211122222122112111212212211112111122121221112121111222111111111111111111", "positions_angstrom": [[2.998, 5.147, 9.844], [8.64, 5.703, 7.288], [2.038, 9.737, 8.914], [5.654, 4.928, 6.478], [6.681, 10.021, 8.588], [5.898, 0.892, 8.83], [0.762, 2.47, 10.666], [2.113, 7.436, 12.126], [1.646, 4.806, 9.042], [6.353, 4.644, 7.925], [8.553, 8.902, 7.17], [1.45, 2.583, 12.13], [1.719, 0.686, 8.269], [7.921, 0.093, 11.7], [8.756, 6.825, 11.618], [9.368, 0.019, 10.957], [4.418, 0.664, 9.436], [10.062, 9.266, 11.704], [2.967, 1.622, 5.7], [2.766, 3.223, 5.389], [8.082, 9.222, 8.667], [2.188, 3.916, 7.758], [7.934, 7.785, 9.38], [2.143, 1.277, 12.932], [8.873, 7.211, 5.141], [7.969, 4.474, 8.135], [9.904, 9.843, 5.129], [2.728, 4.519, 6.343], [9.952, 1.527, 10.968], [0.227, 0.651, 5.67], [0.451, 7.987, 6.511], [4.494, 1.259, 5.207], [6.942, 2.438, 12.604], [9.18, 10.127, 9.406], [8.115, 4.991, 9.687], [2.773, 8.312, 9.207], [1.56, 1.7, 9.496], [6.221, 6.489, 10.779], [8.563, 2.838, 5.747], [4.384, 2.639, 11.182], [8.208, 5.837, 5.718], [6.746, 1.756, 9.957], [2.876, 1.287, 7.294], [5.43, 0.318, 11.772], [8.455, 3.114, 7.361], [5.592, 3.574, 5.613], [2.784, 6.061, 12.883], [9.53, 8.482, 5.957], [0.432, 0.506, 7.286], [6.58, 5.996, 5.67], [1.726, 0.815, 5.008], [1.953, 7.602, 10.506], [4.114, 5.325, 6.604], [0.811, 6.047, 8.297], [7.326, 1.817, 5.332], [7.774, 6.501, 10.361], [5.035, 4.76, 12.493], [4.125, 1.09, 10.976], [4.353, 5.828, 13.469], [1.43, 6.865, 7.045], [6.816, 1.28, 11.561], [1.761, 5.754, 5.894], [9.642, 7.88, 12.5], [0.584, 3.962, 10.002], [8.563, 4.352, 5.062], [3.034, 8.586, 12.773], [5.712, 1.647, 7.446], [4.257, 8.379, 9.792], [5.797, 2.002, 5.875], [5.099, 7.246, 13.467], [2.737, 7.598, 7.675], [9.898, 2.016, 5.366], [8.042, 3.178, 21.179], [9.516, 10.177, 22.563], [10.093, 1.602, 15.846], [9.518, 3.177, 22.563], [1.679, 8.427, 21.46], [4.906, 7.376, 16.07], [0.312, 4.925, 22.931], [2.792, 6.677, 21.176], [7.084, 8.41, 19.32], [5.513, 6.679, 20.982], [8.371, 1.428, 22.992], [3.12, 4.927, 22.99], [8.04, 6.68, 21.179], [4.43, 1.325, 18.611], [3.402, 3.116, 18.825], [0.551, 8.33, 17.665], [0.311, 8.428, 22.934], [7.247, 6.983, 17.17], [5.512, 10.177, 20.982], [3.163, 10.218, 18.696], [2.358, 4.905, 19.312], [8.373, 6.793, 18.836], [0.265, 3.176, 20.975], [5.56, 1.427, 22.938], [2.794, 3.177, 21.175], [8.371, 8.429, 22.992], [4.266, 3.176, 22.566], [1.528, 10.327, 17.479], [6.929, 1.428, 21.467], [3.118, 1.428, 22.989], [10.107, 3.644, 17.813], [2.2, 6.704, 17.323], [6.93, 4.928, 21.465], [1.131, 8.467, 15.649], [3.293, 6.779, 19.043], [8.418, 10.082, 18.738], [0.263, 10.176, 20.976], [4.996, 6.202, 18.324], [0.263, 6.678, 20.977], [8.372, 4.93, 22.991], [5.692, 8.439, 17.637], [6.927, 8.429, 21.469], [1.681, 4.926, 21.46], [9.706, 1.233, 18.838], [0.99, 5.018, 17.132], [0.658, 1.66, 17.531], [7.818, 4.912, 19.379], [4.263, 10.177, 22.566], [1.871, 8.434, 19.286], [2.036, 1.545, 19.321], [7.244, 4.968, 15.424], [5.617, 5.437, 16.511], [1.68, 1.428, 21.459], [9.516, 6.678, 22.563], [9.569, 8.438, 19.201], [5.56, 4.926, 22.936], [2.107, 3.186, 17.267], [4.263, 6.676, 22.566], [5.515, 3.176, 20.981], [6.051, 1.699, 17.359], [7.657, 2.927, 17.373], [0.23, 4.794, 15.358], [3.118, 8.427, 22.988], [4.344, 4.996, 14.894], [0.311, 1.428, 22.931], [6.805, 10.198, 17.43], [9.473, 9.546, 17.022], [7.242, 1.452, 19.365], [8.614, 3.024, 19.1], [2.791, 10.178, 21.176], [8.04, 10.178, 21.179], [5.559, 8.427, 22.941], [1.05, 5.425, 13.758], [5.128, 2.895, 13.814], [4.095, 9.725, 16.883], [10.161, 9.942, 14.946], [2.797, 0.483, 11.608], [3.346, 1.756, 13.862], [10.076, 6.429, 17.698], [6.071, 1.893, 15.457], [8.008, 6.857, 15.275], [1.116, 0.323, 13.675], [4.935, 3.638, 17.545], [3.268, 8.585, 15.185], [0.604, 7.155, 12.73], [5.18, 8.431, 11.658], [8.976, 8.24, 13.912], [8.856, 3.502, 15.67], [4.944, 4.583, 10.375], [4.335, 8.584, 19.132]]}, "structure_after_r2SCAN": {"cell_angstrom": [10.5, 10.5, 28.0], "elements": "O O O Si O Si Si Si Si O O O Si O O Si O O Si O Si O O Si O Si O Si O Si O O O O O Si O O Si O Si O O O O O O Si O O O O O O O Si O Si Si Si Si O Si O O O O O Si O O O O Hf O Hf Hf O O O O O O O O O Hf Hf O O O Hf O Hf O O O O Hf O Hf O O O Hf O Hf Hf O O O O Hf Hf Hf O Hf Hf O Hf O O O Hf Hf Hf O O O Hf O Hf O O O O O O O O Hf O O O Li Gd O Gd O O O O Li O O Gd O Gd O Gd Gd O", "tags": "101001111001011111000011000010001111110101010010000100011110101101010100221221221222211121211122222122112111212212211112111122121221112121111222111111111111111111", "positions_angstrom": [[2.946, 5.226, 9.831], [8.64, 5.703, 7.288], [2.07, 9.752, 8.892], [5.654, 4.928, 6.478], [6.681, 10.021, 8.588], [5.908, 0.899, 8.83], [0.732, 2.513, 10.632], [2.122, 7.586, 12.081], [1.627, 4.816, 9.031], [6.353, 4.644, 7.925], [8.553, 8.902, 7.17], [1.405, 2.677, 12.093], [1.719, 0.686, 8.269], [7.896, 0.182, 11.684], [8.874, 6.808, 11.578], [9.339, 0.086, 10.919], [4.448, 0.646, 9.47], [10.041, 9.336, 11.646], [2.967, 1.622, 5.7], [2.766, 3.223, 5.389], [8.082, 9.222, 8.667], [2.188, 3.916, 7.758], [7.991, 7.805, 9.398], [2.124, 1.401, 12.914], [8.873, 7.211, 5.141], [7.969, 4.474, 8.135], [9.904, 9.843, 5.129], [2.728, 4.519, 6.343], [9.916, 1.591, 10.941], [0.227, 0.651, 5.67], [0.451, 7.987, 6.511], [4.494, 1.259, 5.207], [6.996, 2.634, 12.508], [9.148, 10.192, 9.373], [8.136, 4.996, 9.678], [2.778, 8.319, 9.191], [1.532, 1.71, 9.482], [6.291, 6.547, 10.765], [8.563, 2.838, 5.747], [4.368, 2.758, 11.063], [8.208, 5.837, 5.718], [6.769, 1.801, 9.908], [2.876, 1.287, 7.294], [5.431, 0.523, 11.821], [8.455, 3.114, 7.361], [5.592, 3.574, 5.613], [2.799, 6.224, 12.799], [9.53, 8.482, 5.957], [0.432, 0.506, 7.286], [6.58, 5.996, 5.67], [1.726, 0.815, 5.008], [1.907, 7.68, 10.469], [4.114, 5.325, 6.604], [0.811, 6.047, 8.297], [7.326, 1.817, 5.332], [7.836, 6.509, 10.366], [4.971, 4.874, 12.397], [4.125, 1.203, 10.965], [4.364, 5.995, 13.365], [1.43, 6.865, 7.045], [6.838, 1.422, 11.534], [1.761, 5.754, 5.894], [9.642, 7.957, 12.465], [0.54, 3.982, 9.949], [8.563, 4.352, 5.062], [3.069, 8.732, 12.694], [5.712, 1.647, 7.446], [4.264, 8.329, 9.762], [5.797, 2.002, 5.875], [5.225, 7.333, 13.288], [2.737, 7.598, 7.675], [9.898, 2.016, 5.366], [7.873, 3.627, 20.929], [9.347, 10.626, 22.313], [9.979, 1.977, 15.627], [9.349, 3.626, 22.313], [1.51, 8.876, 21.21], [4.777, 7.748, 15.854], [0.143, 5.374, 22.681], [2.623, 7.126, 20.926], [6.919, 8.833, 19.098], [5.344, 7.128, 20.732], [8.202, 1.878, 22.742], [2.951, 5.376, 22.74], [7.871, 7.13, 20.93], [4.248, 1.747, 18.346], [3.244, 3.532, 18.583], [0.333, 8.779, 17.508], [0.142, 8.877, 22.684], [7.11, 7.392, 16.979], [5.343, 10.627, 20.732], [3.003, 10.636, 18.489], [2.178, 5.349, 19.045], [8.229, 7.229, 18.644], [0.096, 3.626, 20.725], [5.391, 1.876, 22.689], [2.625, 3.627, 20.925], [8.202, 8.879, 22.742], [4.097, 3.625, 22.316], [1.368, 10.73, 17.276], [6.76, 1.878, 21.217], [2.95, 1.877, 22.739], [10.029, 4.053, 17.636], [2.103, 7.169, 17.05], [6.762, 5.378, 21.216], [0.779, 8.806, 15.515], [3.141, 7.221, 18.814], [8.233, 10.526, 18.546], [0.094, 10.625, 20.726], [4.842, 6.643, 18.117], [0.094, 7.127, 20.727], [8.203, 5.379, 22.741], [5.527, 8.84, 17.437], [6.758, 8.878, 21.219], [1.512, 5.375, 21.21], [9.543, 1.661, 18.58], [0.87, 5.453, 16.969], [0.528, 2.082, 17.302], [7.704, 5.357, 19.172], [4.094, 10.626, 22.316], [1.71, 8.855, 19.068], [1.878, 1.984, 19.09], [7.116, 5.388, 15.211], [5.538, 5.841, 16.354], [1.511, 1.877, 21.21], [9.347, 7.127, 22.313], [9.391, 8.896, 19.018], [5.391, 5.376, 22.686], [1.99, 3.606, 17.028], [4.094, 7.125, 22.316], [5.346, 3.626, 20.732], [5.969, 2.169, 17.26], [7.544, 3.454, 17.222], [0.138, 5.167, 15.204], [2.949, 8.876, 22.738], [4.296, 5.225, 14.805], [0.142, 1.878, 22.681], [6.606, 10.622, 17.279], [9.261, 9.992, 16.854], [7.1, 1.912, 19.133], [8.539, 3.478, 18.902], [2.622, 10.627, 20.926], [7.871, 10.628, 20.929], [5.39, 8.876, 22.691], [1.074, 5.556, 13.634], [5.106, 3.068, 13.745], [3.901, 10.075, 16.715], [9.87, 10.289, 14.75], [2.798, 0.614, 11.601], [3.302, 1.92, 13.848], [9.966, 6.845, 17.584], [6.22, 2.224, 15.35], [7.801, 7.214, 15.026], [1.106, 0.422, 13.629], [4.836, 4.041, 17.372], [2.956, 8.907, 15.124], [0.632, 7.327, 12.752], [5.289, 8.59, 11.593], [8.829, 8.378, 13.773], [8.711, 3.874, 15.431], [4.942, 4.72, 10.277], [4.172, 9.006, 18.935]]}, "run_times": ["melt and quench of 2 cells with the learned potential PET-MAD, 64 runs (162 atoms): 2,185 to 7,418 s each on 4 vCPUs (AMD EPYC, Intel Xeon).", "r²SCAN relaxation in VASP, 126 runs (162 atoms): 1,263 to 5,955 s each on 16 vCPUs (AMD EPYC, Intel Xeon).", "HSE06 single point in VASP, 4 runs (162 atoms): 1,555 to 2,656 s each on 16 vCPUs (AMD EPYC)."]}